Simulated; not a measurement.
{"formula": "PdAuZn4", "space_group": "C2/m", "property": "electric field gradients and quadrupole couplings", "method": {"name": "r²SCAN", "program": "our DFT code", "known_error": "These runs use's own PAW data, which differ from the ground state's."}, "notes": ["The gradients are for atoms at rest. Vzz is the tensor's principal value of largest size. A coupling is the size of eQVzz/h, for the isotope's tabulated quadrupole moment Q (Stone, IAEA, INDC(NDS)-0833, 2021). A site's number counts its element's sites in the structure's order.", "Spin–orbit coupling is left out, which can move the gradients at and beside Au. In our tests it moved some heavy elements' by next to nothing, and Bi's in Bi₂Se₃ by over half."], "caution": "Some of these results are doubtful; see the notes after them.", "values": {"sites": {"Pd": {"Vzz_1e21_V_per_m2": 1.78, "asymmetry": 0.94, "isotope": "105Pd", "quadrupole_coupling_size_MHz": 28.5, "highest_NQR_line_MHz": 7.6}, "Au": {"Vzz_1e21_V_per_m2": 12.9, "asymmetry": 0.17, "Vzz_axis": "along b", "isotope": "197Au", "quadrupole_coupling_size_MHz": 171, "highest_NQR_line_MHz": 85.7}, "Zn1": {"Vzz_1e21_V_per_m2": -1.25, "asymmetry": 0.48, "isotope": "67Zn", "quadrupole_coupling_size_MHz": 3.68, "highest_NQR_line_MHz": 1.06}, "Zn2": {"Vzz_1e21_V_per_m2": -1.92, "asymmetry": 0.3, "isotope": "67Zn", "quadrupole_coupling_size_MHz": 5.67, "highest_NQR_line_MHz": 1.67}}}, "structure": {"cell": {"a": 8.988, "b": 3.426, "c": 6.003, "beta": 109.48}, "sites": [["Pd", "2a", 0, 0, 0], ["Au", "2c", 0, 0, 0.5], ["Zn", "4i", 0.3318, 0, 0.6765], ["Zn", "4i", 0.3328, 0, 0.1569]], "relaxed_in": "r²SCAN", "starting_structure": "a calculated one from the Alexandria database"}, "ground_state": {"method": "r²SCAN", "program": "our DFT code", "energy_above_hull_meV_per_atom": 31, "magnetic_order": "none"}, "notes_on_the_results": {"notes": ["By Löwdin's projections in our DFT code, Au's d orbitals hold 9.78 electrons, and dxy + dx²−y² − (dxz + dyz)/2 − dz² is −0.01, with z along the axis of Vzz. These counts move charge from anions to cations, so they compare only between sites with like neighbours, and to about 0.03 electron. A positive imbalance makes Vzz more positive, but uneven p orbitals, which aren't counted, often outweigh it.", "The gradient at Pd is what is left of large parts that cancel. In our repeats of gradients over 0.3 × 10²¹ V/m² that passed our other checks, our DFT code's and VASP's sizes differed by over a quarter at 3 of 36 sites of Pd.", "The gradient at Au is less sure than the known error says. Those of linear gold(I) were 11 to 38% too small, and those of square-planar gold(III) up to 1.9 mm/s off, most of all where the measured one is near zero.", "At Pd, Zn1 and Zn2, a coarser mesh of k-points may change the gradient by up to a quarter, or by 0.04 × 10²¹ V/m² where it is small.", "Where the asymmetry is near 1, Vzz's sign and axis say little."]}, "run_times": {"this_property": ["Our DFT code, r²SCAN single point with electric field gradients (6 atoms, 4,500 k-points): 92 s on 4 vCPUs (Intel Xeon).", "Our DFT code, r²SCAN single point with electric field gradients on a coarser k-mesh as a check (6 atoms, 2,160 k-points): 82 s on 4 vCPUs (Intel Xeon).", "Our DFT code, r²SCAN single point (6 atoms, 972 k-points): 30 s on 4 vCPUs (AMD EPYC).", "Together these used 14 vCPU-minutes."]}}